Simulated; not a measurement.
{"formula": "ZnCo(PO4)(OH)", "space_group": "P-1", "property": "magnetic ordering temperature, exchange couplings and magnons", "method": {"name": "r²SCAN+U (U = 2.3 eV on Co) fit to collinear orders' energies, with a classical Monte Carlo", "program": "The DFT code and UppASD 6.0.2", "known_error": "On oxides and fluorides with a U it was mostly too low, and came within a quarter of the measured ordering temperature for 7 of 9 in our first test but only 1 of 11 in a second, where it gave 0.1 to 2 times the measured one, and it was far too high for a ferromagnetic iodide."}, "notes": ["The couplings are from the energies of collinear orders, with the relaxed crystal held. 16 runs were made, in cells of up to 36 atoms. The k-meshes have 24 to 48 points.", "The Curie–Weiss temperature is much rougher than an ordering temperature, and can have the wrong sign where couplings compete.", "A coupling's neighbours are the number of such pairs that an atom of its first site has, on average.", "With the same couplings, quantum spins S would have mean-field and Curie–Weiss temperatures (S + 1)/S times as large as these classical ones.", "With a U the couplings and magnons may still be too strong. Classical spins order too low, which can hide that in the temperature.", "An element's sites are numbered as they come in the structure.", "The remaining notes are on the crystal's structure and ground state.", "In our tests on oxides, the gap in r²SCAN with a U missed measured ones by 0.5 eV on average, and was about as often too wide as too narrow.", "r²SCAN+U can choose the wrong magnetic order, or give one to a crystal that really has none."], "caution": "Some of these results are doubtful; see the notes after them.", "structure": {"cell": {"a": 5.27, "b": 5.581, "c": 7.371, "alpha": 94.79, "beta": 100.01, "gamma": 92.91}, "sites": [["Zn", "2i", 0.3878, 0.292, 0.3655], ["Co", "1a", 0, 0, 0], ["Co", "1c", 0, 0.5, 0], ["H", "2i", 0.0922, 0.7573, 0.7196], ["P", "2i", 0.4444, 0.2019, 0.7821], ["O", "2i", 0.0523, 0.2742, 0.2179], ["O", "2i", 0.2577, 0.2501, 0.9163], ["O", "2i", 0.2737, 0.774, 0.1168], ["O", "2i", 0.379, 0.9494, 0.6784], ["O", "2i", 0.4122, 0.3902, 0.6356]], "relaxed_in": "r²SCAN+U (U = 2.3 eV on Co)", "starting_structure": "a calculated one from the Materials Project"}, "values": {"neel_temperature_K": 4.1, "mean_field_temperature_K": 9.9, "curie_weiss_temperature_K": 0.31, "model_keeps_the_order": true, "magnon_bandwidth_meV": 2.5, "fastest_magnon_speed_km_per_s": 0.63, "mean_spins_with_what_they_induce_μB": {"Co1": 3.0, "Co2": 3.0}, "chief_couplings": [{"pair": "Co1–Co2", "distance_Å": 2.79, "neighbours": 2, "spins": "parallel", "J_meV": 0.63}, {"pair": "Co1–Co2", "distance_Å": 5.84, "neighbours": 2, "spins": "opposed", "J_meV": 0.02}, {"pair": "Co1–Co1", "distance_Å": 5.27, "neighbours": 2, "spins": "opposed", "J_meV": -0.8}, {"pair": "Co1–Co1", "distance_Å": 5.58, "neighbours": 2, "spins": "parallel", "J_meV": 0.04}, {"pair": "Co2–Co2", "distance_Å": 5.27, "neighbours": 2, "spins": "opposed", "J_meV": -0.45}]}, "ground_state": {"method": "r²SCAN+U", "program": "dft", "energy_above_hull_meV_per_atom": 0, "magnetic_order": "antiferromagnetic"}, "notes_on_the_results": {"notes": ["They are fitted to E = −Σ J e·e over pairs of unit vectors, so a positive J favours parallel spins. There are 7 couplings, out to 7.4 Å, which take in those of longer bonds. Of the couplings, 2 are too small to tell from none, and taken as none. The fit has no separate term for one bond within that reach. The fit misses the energies by 0.02 meV per spin, where those energies span 2.5 meV per spin.", "All of one atom's couplings add up to: Co1 +2.89, Co2 +2.11 meV. In such a sum each counts as positive where it favours this order. In the model, parallel spins lie 1.2 meV per spin above this order, with the structure held.", "In the model this order is stable against every small turn, so no spiral, canting or other order lies lower.", "In one direction its order has next to no stiffness, since its layers or chains are hardly coupled or since couplings cancel, and a lone layer or chain of such spins never quite orders. So the Monte Carlo's figure is only an estimate: the temperature at which the order spreads across the finite sample that was simulated, or across one of its layers. Whether and where the real crystal orders would depend on its anisotropy and on quantum fluctuations, which are left out.", "The magnons are from linear spin-wave theory without anisotropy. The long waves' speed in the slowest direction couldn't be settled."]}, "run_times": {"this_property": ["r²SCAN+U single point, 16 runs (spin-polarised): from 12 s (18 atoms, 48 k-points) to 21 s (36 atoms, 3×3×3 k-mesh) on 16 vCPUs (AMD EPYC), summing to 4.5 min.", "UppASD, classical Heisenberg Monte Carlo temperature scan with the model's ground state and spin waves (4 spins and 14 couplings per cell, supercells of some thousands of spins): 32 s on 16 vCPUs (AMD EPYC).", "Together these used 80 vCPU-minutes."]}}